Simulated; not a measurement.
{"formula": "NaAlOSe", "space_group": "Pmc2_1", "property": "refractive index and optical absorption", "method": {"name": "r²SCAN by independent particles, moved to HSE06's gap, without excitons, local fields, phonons or spin–orbit coupling", "program": "dft", "known_error": "In our tests on 54 crystals with direct gaps over 1.2 eV, it missed the refractive index measured below the gap by 3% on average, while Abbe numbers were about a quarter too high, and absorption near the edge was often only half the measured."}, "notes": ["The onsets share the error of HSE06's gap. In our tests on 150 semiconductors to which it gave 1 to 4 eV, HSE06 missed the measured gap by 0.3 eV on average, and was up to about 1 eV too narrow in ionic ones.", "The remaining notes are on the crystal's structure and ground state.", "The gap in r²SCAN is typically 20 to 30% too narrow, by our tests."], "structure": {"cell": {"a": 3.805, "b": 7.295, "c": 5.617}, "sites": [["Na", "2a", 0, 0.218, 0], ["Al", "2b", 0.5, 0.3908, 0.4071], ["O", "2b", 0.5, 0.4183, 0.0954], ["Se", "2a", 0, 0.201, 0.5034]], "relaxed_in": "r²SCAN", "starting_structure": "a calculated one from the Open Quantum Materials Database"}, "values": {"refractive_index_at_long_wavelengths": 1.87, "electronic_permittivity": 3.5, "refractive_index_at_589_nm": 1.92, "refractive_index_at_589_nm_by_polarisation": {"along a": 2.04, "along b": 1.9, "along c": 1.83}, "birefringence_at_long_wavelengths": 0.184, "birefringence_at_589_nm": 0.212, "abbe_number": 24, "onset_of_direct_absorption_at_1_per_μm_eV": 4.34, "onset_above_band_gap_eV": 0.34, "onset_of_direct_absorption_at_10_per_μm_eV": 5.18, "direct_absorption_at_589_nm_per_μm": 0, "efficiency_of_an_ideal_solar_cell_0.5_μm_thick_by_direct_absorption_percent": 0.0}, "ground_state": {"method": "r²SCAN", "program": "dft", "energy_above_hull_meV_per_atom": 102, "magnetic_order": "none"}, "notes_on_the_results": {"notes": ["Every transition is moved up by 0.47 eV, which makes the least direct gap 4.29 eV, as in HSE06. The band gap in HSE06 is 4.00 eV, and without phonons nothing is absorbed between the two.", "The transition across r²SCAN's least direct gap, at Γ, is allowed: its Kane energy 2|p|²/m is 3.87 eV, as a mean over polarisations (12 along a, 0.00 along b and 0.00 along c). Another strong transition lies only 0.15 eV higher, and isn't counted.", "Some polarisation reaches 1 per μm at 4.30 eV, and at 4.64 eV all of them do, a spread of 0.35 eV. By axis, it is first reached at 4.30 eV along a, 4.64 eV along b and 4.46 eV along c.", "Up to 11 eV, the mean ε₂, smoothed by 0.1 eV, has peaks of 5.2 at 6.2 eV, 5.0 at 7.2 eV and 5.4 at 8.4 eV."]}, "run_times": {"this_property": ["HSE06 single point with band energies (8 atoms, 32 k-points, bands at 1 k-point): 15 s on 16 vCPUs (Intel Xeon).", "r²SCAN single point with independent-particle optics (8 atoms, 108 k-points, 65 bands, k·p interpolation between the k-points): 69 s on 4 vCPUs (Intel Xeon).", "r²SCAN single point with independent-particle optics (8 atoms, 108 k-points, 1 k-point for the optics, 17 empty bands): 22 s on 4 vCPUs (Intel Xeon).", "Together these used 10 vCPU-minutes."]}}